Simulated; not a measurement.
{"formula": "La3Zn3In2", "space_group": "Cmcm", "property": "relaxed structure and formation energy", "method": {"name": "r²SCAN", "program": "dft", "known_error": "On alloys and other crystals with few anions or none in our tests, it missed measured formation enthalpies by 0.05 eV per atom and volumes by 1.5% on average. Its competing phases and elements may have used any of our builds. Put on one zero, their energies agreed within 0.13 meV per atom in nine of ten, but about one magnetic run in fifty ended in another state."}, "notes": ["The hull is built from a list of measured and predicted phases of these elements, in the same method. Most of those were relaxed by a learned potential and then loosely by DFT, which in a few left the potential's cell as it was.", "The states at the Fermi level are averaged over about 0.1 eV.", "A label such as La1 counts that element's sites, in the structure's order.", "The formation energy is relative to double hcp La, hcp Zn and tetragonal In.", "Our list of phases has no other structure of this formula, so none was compared."], "structure": {"cell": {"a": 4.733, "b": 11.248, "c": 15.609}, "sites": [["La", "4c", 0, 0.1168, 0.25], ["La", "8f", 0, 0.4035, 0.1085], ["Zn", "4c", 0, 0.8307, 0.25], ["Zn", "8f", 0, 0.1081, 0.0327], ["In", "8f", 0, 0.3, 0.5982]], "relaxed_in": "r²SCAN", "before_relaxation": {"source": "a guess, made by putting other elements into a known structure and scaling its cell", "space_group": "Cmcm", "cell": {"a": 4.735, "b": 11.207, "c": 15.655}, "sites": [["La", "4c", 0, 0.1113, 0.25], ["La", "8f", 0, 0.3974, 0.104], ["Zn", "4c", 0, 0.8197, 0.25], ["Zn", "8f", 0, 0.1146, 0.0353], ["In", "8f", 0, 0.3027, 0.6009]]}}, "values": {"formation_energy_eV_per_atom": -0.492, "energy_above_hull_meV_per_atom": 48, "cohesive_energy_eV_per_atom": 3.12, "band_gap_eV": 0.0, "states_at_fermi_level_per_eV_per_atom": 0.63, "unenhanced_sommerfeld_coefficient_mJ_per_K2_per_mol_of_atoms": 1.48, "density_g_per_cm3": 6.73, "volume_Å3_per_atom": 25.97, "magnetic_order": "none", "dimensions_of_bonding": 3, "is_polar": false, "nearest_neighbours_Å": {"Zn–Zn": 2.64, "Zn–In": 2.78, "La–Zn": 3.22}, "neighbours": {"La1": "5 Zn (1 at 3.22, 2 at 3.37 and 2 at 3.39 Å), 4 In at 3.48 Å and 6 La (2 at 3.91 and 4 at 4.03 Å)", "La2": "7 Zn at 3.24 to 3.53 Å, 4 In (2 at 3.30, 1 at 3.34 and 1 at 3.43 Å) and 4 La (1 at 3.91, 1 at 4.02 and 2 at 4.03 Å)", "Zn1": "2 In at 2.79 Å (116° apart) and 7 La (1 at 3.22, 4 at 3.34 and 2 at 3.37 Å)", "Zn2": "1 Zn at 2.64 Å, 3 In (2 at 2.78 and 1 at 2.97 Å) and 6 La at 3.24 to 3.53 Å", "In": "4 Zn (2 at 2.78, 1 at 2.79 and 1 at 2.97 Å) and 6 La at 3.30 to 3.48 Å"}, "lowest_mixture_of_other_formulas": [{"formula": "LaZn2", "space_group": "Imma", "share_of_atoms": 0.375, "formation_energy_eV_per_atom": -0.4, "structure_is_from": "the Materials Project"}, {"formula": "LaZnIn", "space_group": "P6_3mc", "share_of_atoms": 0.375, "formation_energy_eV_per_atom": -0.6, "structure_is_from": "our own calculations"}, {"formula": "LaIn", "space_group": "I4/mmm", "share_of_atoms": 0.25, "formation_energy_eV_per_atom": -0.66, "structure_is_from": "our own calculations"}], "energy_above_that_mixture_meV_per_atom": 48}, "notes_on_the_results": {"notes": ["DFT reaches this structure both by itself and after a learned potential has taken the relaxation's first steps. No distortion of lower symmetry was looked for, except any that an order of spins or orbitals brings, so the crystal may be unstable against one.", "No lower state came from starting with parallel or opposed spins."]}, "run_times": {"relaxation_and_ground_state": ["The learned potential PET-MAD, first guess at the structure, which DFT may not use (16 atoms): 12 s on 4 vCPUs (Intel Xeon).", "r²SCAN single point, 3 runs (16 atoms): from 29 s (96 k-points, light settings) to 1.8 min (24 k-points, spin-polarised) on 4 vCPUs (Intel Xeon), summing to 3.4 min.", "r²SCAN single point, 9 runs: from 15 s to 52 s (both of those: 16 atoms, 96 k-points, spin-polarised, light settings) on 16 vCPUs (AMD EPYC), summing to 4.9 min.", "r²SCAN relaxation, 2 runs (16 atoms): 11 s (40 k-points, 5 steps) and 24 s (96 k-points, 6 steps) on 16 vCPUs (AMD EPYC).", "r²SCAN single point with band energies (16 atoms, 120 k-points, bands at 112 k-points): 28 s on 16 vCPUs (AMD EPYC).", "Together these used 1.8 vCPU-hours."]}}